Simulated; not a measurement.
{"material": "P6₂22 NbSi₂(0001) on I4/m Ta₄N₅(100)", "family": "joints between two conductors", "design": {"substrate": "Ta4N5", "film": "NbSi2", "fit": 1}, "method": "One abrupt interface between two stoichiometric slabs in vacuum, at 0 K, with the film strained to the substrate. Indices are on the axes of each space group's standard setting. Each crystal was relaxed beforehand in r²SCAN+rVV10 in VASP. The learned potential PET-MAD ranked its faces and endings, and with D3 chose the arrangement, and but for magnetic metals and some other magnets set the film's thinning and inner displacements and each slab's far face, which DFT holds as they are. r²SCAN+rVV10 in our DFT code (PAW, 480 eV, dipole correction) relaxed up to 6 Å on each side of the interface, and the same atoms of each slab alone, for up to three pairs of endings. The values are those of the pair with the highest work of separation less the cost of its two cuts, which is the potential's less what the bare slabs gain in DFT.", "check_against_measurements": {"summary": "The works were compared with published values for 30 pairs. The 6 pairs of solid elements, whose values rest on estimated surface energies, were 0.27 J/m² off (root mean square), but the 24 of a metal on a carbide, nitride or boride, mostly measured as liquid drops and then raised by 28% (the median by which the solid metals' calculated surface energies exceed their liquids' measured surface tensions), were 1.3 J/m² too high on average, and their differences hardly beat predicting none (1.15 against 1.26 J/m²). The work functions of 41 faces, nearly all of elements, were 0.31 eV off, and 0.11 eV too low on average. Works between other compounds, and the distance, are unchecked. About a fifth of the library was added after this comparison: most of its magnets, ordered alloys and semimetals, every crystal of over 24 atoms, and those with Pr, Nd or a noble gas.", "properties": {"work of separation": {"bar": "missed, with an error in a change of 1.18 J/m², against a bar of 0.45 and 1.44 for predicting no change", "least_change_taken_as_resolved": "1.45 J/m²"}, "contact potential": {"bar": "missed, with an error in a change of 0.41 eV, against a bar of 0.30 and 0.82 for predicting no change", "least_change_taken_as_resolved": "0.45 eV"}}}, "warnings": ["Nothing tests how far the two crystals would react in time, or whether this interface could be grown. Other faces, endings or oxygen contents can give very different values."], "substrate": {"formula": "Ta4N5", "space_group": "I4/m", "lattice_lengths_A": [6.849, 6.849, 4.263], "face": "(100)", "cells_in_the_ending": 1, "outer_planes_before_relaxing": "TaN, TaN at 0.8 Å, TaN at 1.4 Å, TaN at 2.1 Å", "on_the_relaxed_bare_face": "each element's outermost atom lies at a depth of 0.0 Å for N and 0.3 Å for Ta", "bare_work_function_eV": 3.51}, "film": {"formula": "NbSi2", "space_group": "P6_222", "lattice_lengths_A": [4.785, 4.785, 6.576], "face": "(0001)", "cells_in_the_ending": 1, "outer_planes_before_relaxing": "NbSi₂, NbSi₂ at 2.2 Å", "on_the_relaxed_bare_face": "each element's outermost atom lies at a depth of 0.0 Å for Si and 0.1 Å for Nb", "note": "The lattice lengths are the unstrained crystal's, and the bare levels the strained film's.", "bare_work_function_eV": 4.08}, "fit": "3 cells of NbSi₂(0001) on 2 of Ta₄N₅(100), with [01-10] along [01-1], in 58.4 Å² and 126 atoms; the film is strained by +2.9% and −4.6% in the plane and +0.5% along its normal", "values": {"work_of_separation_J_per_m2": 2.85, "shortest_distance_across_A": 2.14, "contact_potential_eV": 0.58}, "standard_errors": {}, "definitions": {"work_of_separation_J_per_m2": "The energy to part the interface into two relaxed slabs, with the film still strained.", "shortest_distance_across_A": "The shortest distance between an atom of the substrate and one of the film.", "contact_potential_eV": "The film's work function less the substrate's, on the bare faces that join."}, "search": ["the learned potential PET-MAD, with D3's dispersion, relaxed 32 placings of 2 pairs of endings, and has a work of separation of 2.87 J/m² for this one", "Ta₄N₅ ends, before relaxing and in one cell of its face, in TaN, TaN at 0.8 Å, TaN at 1.4 Å, TaN at 2.1 Å", "NbSi₂ ends, before relaxing and in one cell of its face, in NbSi₂, NbSi₂ at 2.2 Å", "NbSi₂ is chiral, and the search may have laid it in either hand"], "other_endings": ["in the same DFT with Ta₄N₅ ending in N, TaN at 0.7 Å, TaN at 1.4 Å, TaN at 2.0 Å, which ranks 0.62 J/m² behind: contact potential −0.23 eV and work of separation 2.23 J/m², with a bare work function of 4.31 eV for Ta₄N₅ and Si–N nearest across (its joined cell's furthest atom, of Si, moved 0.38 Å)"], "bonding": "shortest distance across 2.14 Å (Nb–N, the film's atom first); contacts within 1.17 times their covalent radii and 0.7 Å of both atoms' shortest: Nb–N 3.4 per nm² at 2.14–2.15 Å, Si–Ta 15.4 per nm² at 2.54–3.26 Å, Nb–Ta 1.7 per nm² at 3.08 Å", "structure": {"cell_A": [[4.263, 6.849, 0.0], [-4.263, 6.849, 0.0], [0.0, 0.0, 40.32]], "symbols": "N N Ta N Ta Ta N Ta N N N Ta N Ta Ta N Ta N N N Ta N Ta Ta N Ta N N N Ta N Ta Ta N Ta N N N Ta N Ta Ta N Ta N N N Ta N Ta Ta N Ta N N N Ta N Ta Ta N Ta N N N Ta N Ta Ta N Ta N Nb Si Si Nb Si Si Nb Si Si Nb Si Si Nb Si Si Nb Si Si Nb Si Si Nb Si Si Nb Si Si Nb Si Si Nb Si Si Nb Si Si Nb Si Si Nb Si Si Nb Si Si Nb Si Si Nb Si Si Nb Si Si", "substrate_atoms": 72, "positions_from_the_learned_potential_A": [[0.01, 0.27, 7.18], [-2.13, 9.06, 7.83], [0.0, 2.06, 7.96], [0.0, 4.15, 8.22], [2.14, 4.1, 8.72], [0.01, 6.14, 8.75], [2.14, 6.19, 9.21], [-2.13, 8.27, 9.87], [0.0, 1.3, 9.83], [2.13, 3.45, 10.54], [0.0, 5.56, 11.18], [2.13, 5.44, 11.31], [-2.13, 7.46, 11.98], [0.0, 0.71, 12.0], [-2.13, 9.55, 12.49], [0.0, 2.8, 12.66], [0.0, 4.91, 13.25], [2.13, 4.74, 13.35], [0.0, 0.0, 13.97], [-2.13, 8.96, 14.6], [0.0, 1.94, 14.7], [0.0, 4.04, 15.31], [2.12, 4.14, 15.47], [-0.01, 6.14, 15.92], [2.13, 6.2, 16.11], [-2.06, 8.27, 16.66], [-0.01, 1.28, 16.76], [2.13, 3.42, 17.38], [0.01, 5.64, 18.18], [2.1, 5.41, 18.17], [-2.09, 7.46, 18.74], [-0.03, 0.79, 18.74], [-2.1, 9.48, 19.24], [0.02, 2.67, 19.3], [-0.02, 4.56, 20.08], [2.14, 4.57, 20.1], [0.01, 7.12, 7.18], [2.13, 9.06, 7.83], [0.0, 8.91, 7.96], [0.0, 11.0, 8.22], [-2.13, 4.1, 8.72], [0.01, 12.99, 8.75], [-2.13, 6.19, 9.21], [2.13, 8.27, 9.87], [0.0, 8.15, 9.83], [-2.13, 3.45, 10.54], [0.0, 12.41, 11.18], [-2.13, 5.44, 11.31], [2.13, 7.46, 11.98], [0.0, 7.56, 12.0], [2.13, 9.55, 12.49], [0.0, 9.65, 12.66], [-0.0, 11.76, 13.25], [-2.13, 4.74, 13.35], [0.0, 6.85, 13.97], [2.13, 8.96, 14.6], [0.0, 8.79, 14.7], [-0.0, 10.9, 15.29], [-2.12, 4.15, 15.46], [0.01, 12.95, 15.93], [-2.13, 6.24, 15.98], [2.05, 8.31, 16.69], [0.0, 8.16, 16.73], [-2.12, 3.41, 17.4], [-0.0, 12.35, 18.03], [-2.1, 5.43, 18.04], [2.09, 7.49, 18.79], [0.06, 7.48, 19.5], [2.12, 9.58, 19.34], [0.01, 9.56, 19.3], [0.0, 11.49, 19.97], [-2.15, 4.82, 20.05], [-2.17, 8.23, 33.08], [-0.7, 1.36, 33.13], [0.62, 3.68, 33.14], [-0.04, 2.52, 30.9], [-1.4, 9.37, 30.92], [1.31, 9.37, 30.93], [2.09, 8.23, 28.7], [0.63, 1.33, 28.73], [-0.72, 3.71, 28.72], [-2.17, 8.22, 26.55], [-0.71, 1.34, 26.55], [0.63, 3.72, 26.54], [0.01, 2.51, 24.38], [-1.4, 9.38, 24.35], [1.29, 9.34, 24.39], [2.07, 8.19, 22.21], [0.8, 1.37, 22.17], [-0.83, 3.52, 22.26], [-2.17, 3.66, 33.08], [-0.7, 10.49, 33.13], [-3.64, 5.96, 33.14], [-0.04, 11.65, 30.9], [-1.4, 4.8, 30.92], [1.31, 4.8, 30.93], [2.09, 3.66, 28.7], [0.63, 10.46, 28.73], [3.55, 5.99, 28.72], [-2.17, 3.66, 26.54], [-0.72, 10.46, 26.55], [-3.64, 5.99, 26.56], [-0.05, 11.66, 24.39], [-1.4, 4.82, 24.31], [1.31, 4.83, 24.33], [2.11, 3.78, 22.11], [0.62, 10.39, 22.29], [3.64, 6.08, 22.13], [2.09, 5.94, 33.08], [-0.7, 5.92, 33.13], [0.62, 8.24, 33.14], [-0.04, 7.08, 30.9], [2.86, 7.08, 30.92], [-2.95, 7.09, 30.93], [-2.17, 5.94, 28.7], [0.63, 5.9, 28.73], [-0.72, 8.27, 28.72], [2.08, 5.95, 26.56], [-0.7, 5.91, 26.53], [0.62, 8.26, 26.54], [-0.08, 7.09, 24.31], [2.88, 7.1, 24.37], [-2.94, 7.07, 24.31], [-2.17, 5.86, 22.01], [0.61, 6.13, 21.99], [-0.77, 8.29, 21.97]], "relaxed_positions_A": [[0.01, 0.27, 7.18], [-2.13, 9.06, 7.83], [0.0, 2.06, 7.96], [0.0, 4.15, 8.22], [2.14, 4.1, 8.72], [0.01, 6.14, 8.75], [2.14, 6.19, 9.21], [-2.13, 8.27, 9.87], [0.0, 1.3, 9.83], [2.13, 3.45, 10.54], [0.0, 5.56, 11.18], [2.13, 5.44, 11.31], [-2.13, 7.46, 11.98], [0.0, 0.71, 12.0], [-2.13, 9.55, 12.49], [0.0, 2.8, 12.66], [0.0, 4.91, 13.25], [2.13, 4.74, 13.35], [0.0, 0.0, 13.97], [-2.13, 8.96, 14.6], [0.0, 1.94, 14.7], [0.0, 4.02, 15.29], [2.14, 4.16, 15.42], [0.01, 6.12, 15.89], [2.14, 6.22, 16.09], [-2.06, 8.27, 16.65], [-0.0, 1.29, 16.74], [2.15, 3.41, 17.37], [-0.0, 5.61, 18.08], [2.09, 5.34, 18.11], [-2.09, 7.43, 18.71], [-0.02, 0.85, 18.71], [-2.13, 9.48, 19.31], [0.01, 2.76, 19.21], [-0.02, 4.63, 20.04], [2.13, 4.62, 20.06], [0.01, 7.12, 7.18], [2.13, 9.06, 7.83], [0.0, 8.91, 7.96], [0.0, 11.0, 8.22], [-2.13, 4.1, 8.72], [0.01, 12.99, 8.75], [-2.13, 6.19, 9.21], [2.13, 8.27, 9.87], [0.0, 8.15, 9.83], [-2.13, 3.45, 10.54], [0.0, 12.41, 11.18], [-2.13, 5.44, 11.31], [2.13, 7.46, 11.98], [0.0, 7.56, 12.0], [2.13, 9.55, 12.49], [0.0, 9.65, 12.66], [0.0, 11.76, 13.25], [-2.13, 4.74, 13.35], [0.0, 6.85, 13.97], [2.13, 8.96, 14.6], [0.0, 8.79, 14.7], [-0.0, 10.87, 15.29], [-2.14, 4.17, 15.43], [-0.01, 12.96, 15.89], [-2.14, 6.24, 16.03], [2.05, 8.32, 16.68], [-0.0, 8.12, 16.79], [-2.15, 3.4, 17.38], [-0.0, 12.42, 18.07], [-2.08, 5.37, 18.03], [2.11, 7.46, 18.73], [0.02, 7.52, 19.34], [2.14, 9.59, 19.4], [0.01, 9.58, 19.36], [-0.01, 11.47, 19.99], [-2.16, 4.88, 20.03], [-2.16, 8.19, 33.07], [-0.69, 1.33, 33.12], [0.63, 3.65, 33.13], [-0.04, 2.49, 30.89], [-1.39, 9.34, 30.92], [1.32, 9.34, 30.92], [2.09, 8.19, 28.7], [0.64, 1.3, 28.72], [-0.71, 3.68, 28.72], [-2.17, 8.19, 26.54], [-0.68, 1.3, 26.54], [0.63, 3.68, 26.52], [-0.03, 2.48, 24.35], [-1.41, 9.36, 24.3], [1.34, 9.28, 24.35], [2.1, 8.14, 22.12], [0.72, 1.38, 21.96], [-0.78, 3.46, 22.16], [-2.16, 3.63, 33.07], [-0.69, 10.46, 33.12], [-3.63, 5.93, 33.13], [-0.04, 11.62, 30.89], [-1.39, 4.77, 30.92], [1.32, 4.77, 30.92], [2.09, 3.63, 28.7], [0.64, 10.43, 28.72], [3.55, 5.96, 28.72], [-2.16, 3.62, 26.52], [-0.71, 10.42, 26.54], [-3.63, 5.97, 26.54], [-0.03, 11.62, 24.37], [-1.43, 4.78, 24.25], [1.31, 4.78, 24.29], [2.12, 3.79, 22.03], [0.6, 10.32, 22.26], [3.72, 6.06, 22.18], [2.1, 5.91, 33.07], [-0.69, 5.89, 33.12], [0.63, 8.21, 33.13], [-0.04, 7.05, 30.89], [2.87, 7.05, 30.92], [-2.94, 7.05, 30.92], [-2.17, 5.91, 28.7], [0.64, 5.87, 28.72], [-0.71, 8.24, 28.72], [2.09, 5.91, 26.53], [-0.7, 5.86, 26.51], [0.6, 8.22, 26.53], [-0.09, 7.06, 24.29], [2.87, 7.06, 24.32], [-2.95, 7.05, 24.28], [-2.17, 5.84, 21.95], [0.53, 6.15, 21.99], [-0.84, 8.23, 21.87]], "largest_force_eV_per_A": 0.069}, "run_times": ["structure search with the learned potential PET-MAD and D3 (126 atoms): 182 s on 16 vCPUs (AMD EPYC).", "r²SCAN+rVV10 relaxation of a slab in our DFT code, 5 runs (54 to 126 atoms): 35 to 322 s each on 16 vCPUs (Intel Xeon).", "r²SCAN+rVV10 single point of a slab in our DFT code, 5 runs (54 to 126 atoms): 57 to 469 s each on 16 vCPUs (Intel Xeon)."]}